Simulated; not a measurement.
{"series": "A metal's adatom takes a ligand from the terrace and desorbs (the metal and its face: Pt on Pt(111); the element that it takes: O; its other ligands, which are O atoms: 0; the atoms of that element on the cell's terrace: 1)", "what_changes": "the atoms of that element that it already has", "about": "These values are gathered from the members' own records, and the series may have further members that aren't given here. A pair of members is compared in the methods that have both. The methods disagree on it if two put it in opposite orders, each by more than any stated margin, and it's otherwise too close to tell if one is within that margin. Signs are counted likewise. A percentage is null where the mean size is within the margin. Agreement between methods doesn't show that they're right.", "quantities": [{"quantity": "the barrier to the ligand's uptake, from the lowest earlier minimum, in eV", "methods_and_checks": ["Plane-wave PAW DFT on slabs in the DFT code, with no zero-point terms. A learned potential proposed the structures, r²SCAN+rVV10 converged them, and any other method is a single point on those. This sort of step hasn't been checked against measurements. In a related check of 14 measured bonds of H, O, Cl and I atoms to metals, r²SCAN+rVV10 overbound by a mean 12% (28% in the four with a halogen), where RPBE erred by 5%. RPBE has no dispersion term, so can put a state that dispersion binds, as it does a large adsorbed molecule, far too high. The methods' agreement is therefore also counted without it. Each member's path starts from just one arrangement. So a difference of several tenths of an eV, or as much as a barrier itself, may only reflect the side from which the ligand comes, or a missed path."], "members": [{"member": "0", "note": "Its own record lists a doubt. It counts from a form of the surface 0.18 eV below the prepared one. The barrier counts from before a move of 2.7 Å to the path's start, whose own saddle wasn't located. Its path ends 0.72 eV above the lowest adsorbed product found. ", "r²SCAN+rVV10": 0.78, "rev-vdW-DF2": 0.68, "RPBE": 0.68}, {"member": "1", "note": "Its own record lists a doubt. It counts from a form of the surface 0.26 eV below the prepared one. The barrier counts from before a move of 2.7 Å to the path's start, whose own saddle wasn't located. Its path ends 0.89 eV above the lowest adsorbed product found. ", "r²SCAN+rVV10": 1.02, "rev-vdW-DF2": 0.96, "RPBE": 0.98}], "agreement": {"margin": 0.03, "all methods but RPBE": {"on_each_member's_sign": {"agree": 2, "disagree": 0}, "on_each_pair's_order": {"agree": 1, "disagree": 0}}, "all methods": {"on_each_member's_sign": {"agree": 2, "disagree": 0}, "on_each_pair's_order": {"agree": 1, "disagree": 0}}, "rev-vdW-DF2 against r²SCAN+rVV10": {"on_each_member's_sign": {"agree": 2, "disagree": 0}, "on_each_pair's_order": {"agree": 1, "disagree": 0}, "mean_difference": -0.08, "mean_absolute_difference_as_percent_of_the_mean_size": 8.9, "mean_absolute_difference_in_changes_between_members_as_percent_of_their_mean_size": 16.7}, "RPBE against r²SCAN+rVV10": {"on_each_member's_sign": {"agree": 2, "disagree": 0}, "on_each_pair's_order": {"agree": 1, "disagree": 0}, "mean_difference": -0.07, "mean_absolute_difference_as_percent_of_the_mean_size": 7.8, "mean_absolute_difference_in_changes_between_members_as_percent_of_their_mean_size": 25.0}}}, {"quantity": "the reaction energy of the ligand's uptake, to the lowest adsorbed product found, in eV", "methods_and_checks": ["Plane-wave PAW DFT on slabs in the DFT code, with no zero-point terms. A learned potential proposed the structures, r²SCAN+rVV10 converged them, and any other method is a single point on those. This sort of step hasn't been checked against measurements. In a related check of 14 measured bonds of H, O, Cl and I atoms to metals, r²SCAN+rVV10 overbound by a mean 12% (28% in the four with a halogen), where RPBE erred by 5%. RPBE has no dispersion term, so can put a state that dispersion binds, as it does a large adsorbed molecule, far too high. The methods' agreement is therefore also counted without it."], "members": [{"member": "0", "note": "Its own record lists a doubt. It counts from a form of the surface 0.18 eV below the prepared one.", "r²SCAN+rVV10": 0.04, "rev-vdW-DF2": -0.25, "RPBE": -0.61}, {"member": "1", "note": "Its own record lists a doubt. It counts from a form of the surface 0.26 eV below the prepared one.", "r²SCAN+rVV10": -0.21, "rev-vdW-DF2": -0.19, "RPBE": -0.02}], "agreement": {"margin": 0.03, "all methods but RPBE": {"on_each_member's_sign": {"agree": 1, "disagree": 1}, "on_each_pair's_order": {"agree": 0, "disagree": 1}}, "all methods": {"on_each_member's_sign": {"agree": 0, "disagree": 1, "too_close_to_tell": 1}, "on_each_pair's_order": {"agree": 0, "disagree": 1}}, "rev-vdW-DF2 against r²SCAN+rVV10": {"on_each_member's_sign": {"agree": 1, "disagree": 1}, "on_each_pair's_order": {"agree": 0, "disagree": 1}, "mean_difference": -0.135, "mean_absolute_difference_as_percent_of_the_mean_size": 124.0, "mean_absolute_difference_in_changes_between_members_as_percent_of_their_mean_size": 124.0}, "RPBE against r²SCAN+rVV10": {"on_each_member's_sign": {"agree": 0, "disagree": 1, "too_close_to_tell": 1}, "on_each_pair's_order": {"agree": 0, "disagree": 1}, "mean_difference": -0.23, "mean_absolute_difference_as_percent_of_the_mean_size": 336.0, "mean_absolute_difference_in_changes_between_members_as_percent_of_their_mean_size": 336.0}}}, {"quantity": "the desorption energy of the lowest adsorbed product found, in eV", "methods_and_checks": ["Plane-wave PAW DFT on slabs in the DFT code, with no zero-point terms. A learned potential proposed the structures, r²SCAN+rVV10 converged them, and any other method is a single point on those. This sort of step hasn't been checked against measurements. In a related check of 14 measured bonds of H, O, Cl and I atoms to metals, r²SCAN+rVV10 overbound by a mean 12% (28% in the four with a halogen), where RPBE erred by 5%. RPBE has no dispersion term, so can put a state that dispersion binds, as it does a large adsorbed molecule, far too high. The methods' agreement is therefore also counted without it."], "members": [{"member": "0", "note": "Its own record lists a doubt.", "r²SCAN+rVV10": 4.13, "rev-vdW-DF2": 3.98, "RPBE": 3.13}, {"member": "1", "note": "Its own record lists a doubt.", "r²SCAN+rVV10": 3.48, "rev-vdW-DF2": 2.84, "RPBE": 1.61}], "agreement": {"margin": 0.03, "all methods but RPBE": {"on_each_member's_sign": {"agree": 2, "disagree": 0}, "on_each_pair's_order": {"agree": 1, "disagree": 0}}, "all methods": {"on_each_member's_sign": {"agree": 2, "disagree": 0}, "on_each_pair's_order": {"agree": 1, "disagree": 0}}, "rev-vdW-DF2 against r²SCAN+rVV10": {"on_each_member's_sign": {"agree": 2, "disagree": 0}, "on_each_pair's_order": {"agree": 1, "disagree": 0}, "mean_difference": -0.395, "mean_absolute_difference_as_percent_of_the_mean_size": 10.4, "mean_absolute_difference_in_changes_between_members_as_percent_of_their_mean_size": 75.4}, "RPBE against r²SCAN+rVV10": {"on_each_member's_sign": {"agree": 2, "disagree": 0}, "on_each_pair's_order": {"agree": 1, "disagree": 0}, "mean_difference": -1.44, "mean_absolute_difference_as_percent_of_the_mean_size": 37.7, "mean_absolute_difference_in_changes_between_members_as_percent_of_their_mean_size": 133.8}}}, {"quantity": "the reaction energy, to the product in the gas, in eV", "methods_and_checks": ["Plane-wave PAW DFT on slabs in the DFT code, with no zero-point terms. A learned potential proposed the structures, r²SCAN+rVV10 converged them, and any other method is a single point on those. This sort of step hasn't been checked against measurements. In a related check of 14 measured bonds of H, O, Cl and I atoms to metals, r²SCAN+rVV10 overbound by a mean 12% (28% in the four with a halogen), where RPBE erred by 5%. RPBE has no dispersion term, so can put a state that dispersion binds, as it does a large adsorbed molecule, far too high. The methods' agreement is therefore also counted without it."], "members": [{"member": "0", "note": "Its own record lists a doubt. It counts from a form of the surface 0.18 eV below the prepared one.", "r²SCAN+rVV10": 4.17, "rev-vdW-DF2": 3.73, "RPBE": 2.52}, {"member": "1", "note": "Its own record lists a doubt. It counts from a form of the surface 0.26 eV below the prepared one.", "r²SCAN+rVV10": 3.27, "rev-vdW-DF2": 2.65, "RPBE": 1.59}], "agreement": {"margin": 0.03, "all methods but RPBE": {"on_each_member's_sign": {"agree": 2, "disagree": 0}, "on_each_pair's_order": {"agree": 1, "disagree": 0}}, "all methods": {"on_each_member's_sign": {"agree": 2, "disagree": 0}, "on_each_pair's_order": {"agree": 1, "disagree": 0}}, "rev-vdW-DF2 against r²SCAN+rVV10": {"on_each_member's_sign": {"agree": 2, "disagree": 0}, "on_each_pair's_order": {"agree": 1, "disagree": 0}, "mean_difference": -0.53, "mean_absolute_difference_as_percent_of_the_mean_size": 14.2, "mean_absolute_difference_in_changes_between_members_as_percent_of_their_mean_size": 20.0}, "RPBE against r²SCAN+rVV10": {"on_each_member's_sign": {"agree": 2, "disagree": 0}, "on_each_pair's_order": {"agree": 1, "disagree": 0}, "mean_difference": -1.67, "mean_absolute_difference_as_percent_of_the_mean_size": 44.8, "mean_absolute_difference_in_changes_between_members_as_percent_of_their_mean_size": 3.3}}}]}